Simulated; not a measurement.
{"formula": "Ti4Nb2In3", "space_group": "C2/m", "property": "electric field gradients and quadrupole couplings", "method": {"name": "r²SCAN", "program": "dft", "known_error": "In our tests on 74 crystals, none a known magnet or with a U, 83 quadrupole couplings lay typically 10% from the measured ones, but small ones can be far off, and in four salts with nearly degenerate d orbitals Fe's Mössbauer splittings were mostly 1.6 to 3 times too large."}, "notes": ["The gradients are for atoms at rest. Vzz is the tensor's principal value of largest size. A coupling is the size of eQVzz/h, for the isotope's tabulated quadrupole moment Q (Stone, IAEA, INDC(NDS)-0833, 2021). A site's number counts its element's sites in the structure's order.", "Spin–orbit coupling is left out, which can move the gradients at and beside In. In our tests it moved some heavy elements' by next to nothing, and Bi's in Bi₂Se₃ by over half.", "The gradients are those of the magnetic state, whose order, uneven filling of the orbitals or slight distortion can give a site a gradient or an asymmetry that the structure's symmetry forbids. Where it makes a site's atoms differ, the largest is given. An NQR line leaves out the hyperfine field of that order, which would split it."], "caution": "Some of these results are doubtful; see the notes after them.", "values": {"sites": {"Ti1": {"Vzz_1e21_V_per_m2": 2.38, "asymmetry": 0.7, "isotope": "49Ti", "quadrupole_coupling_size_MHz": 14.2, "highest_NQR_line_MHz": 2.89}, "Ti2": {"Vzz_1e21_V_per_m2": 1.02, "asymmetry": 0.57, "isotope": "49Ti", "quadrupole_coupling_size_MHz": 6.06, "highest_NQR_line_MHz": 1.26}, "Nb": {"Vzz_1e21_V_per_m2": 4.12, "asymmetry": 0.97, "isotope": "93Nb", "quadrupole_coupling_size_MHz": 31.8, "highest_NQR_line_MHz": 4.88}, "In1": {"Vzz_1e21_V_per_m2": 6.94, "asymmetry": 0.93, "Vzz_axis": "along b (towards a neighbouring In)", "isotope": "115In", "quadrupole_coupling_size_MHz": 130, "highest_NQR_line_MHz": 20.0}, "In2": {"Vzz_1e21_V_per_m2": 9.28, "asymmetry": 0.57, "Vzz_axis": "along b", "isotope": "115In", "quadrupole_coupling_size_MHz": 173, "highest_NQR_line_MHz": 28.1}}}, "structure": {"cell": {"a": 14.385, "b": 3.265, "c": 7.738, "beta": 110.84}, "sites": [["Ti", "4i", 0.2001, 0, 0.3298], ["Ti", "4i", 0.4582, 0, 0.6663], ["Nb", "4i", 0.3268, 0, 0.997], ["In", "2a", 0, 0, 0], ["In", "4i", 0.1328, 0, 0.6623]], "relaxed_in": "r²SCAN", "starting_structure": "a calculated one from the Alexandria database"}, "ground_state": {"method": "r²SCAN", "program": "dft", "energy_above_hull_meV_per_atom": 74, "magnetic_order": "antiferromagnetic"}, "notes_on_the_results": {"notes": ["By Löwdin's projections, In1's p orbital along the axis of Vzz holds 0.78 electrons, and the two across it 0.91 each on average; In2's p orbital along the axis of Vzz holds 0.77 electrons, and the two across it 0.93 each on average. These counts move charge from anions to cations, so they compare only between sites with like neighbours, and to about 0.03 electron. In our tests an imbalance of under 0.2 electron followed the gradient poorly.", "At Ti1, Ti2 and Nb, a coarser mesh of k-points may change the gradient by up to a quarter, or by 0.04 × 10²¹ V/m² where it is small.", "Where the asymmetry is near 1, Vzz's sign and axis say little.", "The remaining notes are on the crystal's structure and ground state.", "Only some starts reach its moments, and DFT often gives such a metal moments that the real one lacks, so this one's may not be real.", "In its magnetic order, a distortion strains the crystal by up to 0.3% and shifts atoms by up to 0.02 Å, which is averaged out in the structure that is given."]}, "run_times": {"this_property": ["r²SCAN single point with electric field gradients, 2 runs (18 atoms, spin-polarised): 2.8 min (280 k-points) and 3.6 min (560 k-points) on 16 vCPUs.", "r²SCAN single point (18 atoms, 280 k-points, spin-polarised): 2.7 min on 16 vCPUs (AMD EPYC).", "Together these used 2.4 vCPU-hours."]}}